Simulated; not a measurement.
{"film": "amorphous InGaZnO₄ of low density (4.75 g/cm³)", "defect": "one added H", "method": "Plane-wave PAW DFT in VASP 6.6.1, with the potentials In_d, Ga_d_GW, Zn, O and H, at 450 eV, in a periodic amorphous cell of about 72 metal atoms, made self-consistent at the one k-point (¼, ¼, ¼). Each run begins with a rough one in PBEsol, which in a charged cell gives a BRMIX warning, as it starts from neutral atoms. Every run is a single point at a structure that r²SCAN relaxed in our DFT code, in a cell that a learned potential had quenched. A defect's structure is a minimum from a search about one site. It needn't be the lowest there, nor its charge the stable one. The cell has one defect for about 100 O, and a uniform background cancels any charge. Its O are matched to the perfect film's by the least movement, which also names any vacant site, and a distance from the defect is from the nearest of that site and its H. r²SCAN and LAK are meta-GGAs, and HSE06 is a screened hybrid. A quadrupole coupling, as NMR sees it, is C_Q = eQV_zz/h, where V_zz is the largest principal value in size of the electric field gradient at the nucleus, with the atoms at rest and no spin. η is that tensor's asymmetry, from 0 to 1, and near 1 the sign of C_Q means little. Q is 2.85783 for ²H, −25.58 for ¹⁷O, 772 for ¹¹⁵In, 107 for ⁷¹Ga and 122 for ⁶⁷Zn, in mb (Pyykkö, Mol. Phys. 116, 1328, 2018), the last good to 8%. The cores are frozen, so their polarisation is left out. The atoms described are any H, any hydroxyl's O, the nearest metal to any H on metal and, where electrons are trapped, the nearby metal or pair of metals whose spheres gain most s electrons in r²SCAN. Beside an H, those must also match the metals that hold the electrons in our DFT code. If that leaves no O or no metal, the most changed one is added, which is that within 4 Å whose 1s level the defect moves most, up or down. In, Ga and Zn count as bonded to O within 2.65, 2.35 and 2.5 Å, and to H within 2.45, 2.2 and 2.25, and H to O within 1.3.", "film's_making": "The film is modelled by 8 cubic, periodic and stoichiometric cells of 168 atoms, with no surface and no hydrogen of their own. A learned potential cooled each from a melt, at 10 K/ps from 1,900 to 700 K, in a swollen box that it then released, which left it less dense, with wider voids. r²SCAN relaxed the cells to zero pressure, though a cube keeps a shear stress of about 1 GPa, and aged them: it put a vacancy (neutral, and +2) or a proton at each O, or a hydride beside each metal atom, relaxed, undid that and relaxed again, and kept any form that was over 0.04 eV lower with no O–O or metal–metal bond. A wider search can still find lower ones. A sputtered or ALD film isn't made so, and its structure may differ.", "known_errors": "Against PySCF's r²SCAN with all electrons in 11 small molecules, the gradients at In, Ga and Zn were on average 10 to 12% too small with the usual potentials, and 2 to 4% with semicore ones, which free the next s and p shells. With either they were about 4% too small at O, and 3% too large at H. In four cells of amorphous InGaZnO₄, semicore potentials raised In's by 10%, Ga's by 9% and Zn's by 4%. No value here is corrected for that. In five defects' cells with the usual potentials, a cutoff of 600 eV or four k-points moved an element's in r²SCAN by under 1% on average. No larger cell was tried, and no second code has repeated a film.", "lab_check": "Against seven measured couplings of Zn, Ga and O in crystalline oxides and hydroxides, r²SCAN's median miss was 20%, which misses our bar of 15%, LAK's 20% and HSE06's 18%. r²SCAN's were 20 to 26% too small at three Ga, 43% at the one Zn, and up to 17% too large at three O. With semicore potentials, which we tried afterwards, its median miss was 18%. We found none at In or H, or in a film.", "series": "Quadrupole couplings: added H atoms in amorphous InGaZnO₄ of low density (4.75 g/cm³)", "cell": {"name": "cell 2, site 110", "atoms_with_no_defect": "In24 Ga24 Zn24 O96", "side_Å": 13.91, "film's_density_g/cm³": 4.75}, "charge": "−1", "hydrogen_is": "H on metal", "atoms_within_4_Å_of_the_defect_or_described_below,_by_their_numbers_in_this_cell,_xyz_in_Å": "H 168: 0.00 0.00 0.00; In 14: 0.03 1.50 -1.16; In 3: -0.31 -1.88 -0.18; O 110: 1.53 2.16 0.35; O 124: -2.18 -1.37 -0.97; O 111: 1.14 -2.05 -1.76; O 156: -1.26 0.67 -2.63; O 162: 1.75 0.92 -2.30; O 72: 1.87 -0.03 2.45; O 101: 1.33 -2.60 1.03; Ga 43: 2.38 -0.74 -1.95; Ga 40: 1.57 1.75 2.15; O 86: -1.07 3.01 -0.12; O 126: -1.53 -2.40 1.62; Zn 70: 2.74 -1.32 1.27; O 108: 3.43 -0.40 -0.42; Ga 30: -2.93 -0.09 -2.07; Zn 48: -3.17 -1.87 0.55; O 144: -2.63 1.68 2.08; In 15: 3.58 1.72 0.04", "about_this_form": ["This form came from a search for H on metal, which usually isn't the lowest at this charge: in r²SCAN a hydroxyl beside a metal–metal bond is often lower.", "The film doesn't go back once this defect is undone, so its changes include a lasting rearrangement."], "nuclei": [{"nucleus": "²H of atom 168", "is": "an H on metal", "neighbours_(and_how_many_O_each_metal_has)": "In at 1.90 Å (5 O), In at 1.92 Å (5 O); nearest O at 2.67 and 2.75 Å", "C_Q_MHz": {"r²SCAN": 0.058, "LAK": 0.061, "HSE06": 0.06}, "η": {"r²SCAN": 0.21, "LAK": 0.2, "HSE06": 0.21}}, {"nucleus": "¹⁷O of atom 124", "is": "the most changed O within 4 Å", "neighbours_(and_how_many_O_each_metal_has)": "Ga at 1.84 Å (5 O), Zn at 1.88 Å (4 O), In at 2.09 Å (5 O)", "from_the_defect_Å": 2.75, "in_the_perfect_film": "Zn at 1.90 Å (4 O), Ga at 2.02 Å (4 O), In at 2.13 Å (5 O), In at 2.30 Å (6 O)", "moved_from_there_Å": 1.4, "in_the_perfect_film_in_r²SCAN": {"C_Q_MHz": -1.05, "η": 0.36}, "C_Q_MHz": {"r²SCAN": 4.89, "LAK": 4.58, "HSE06": 5.03}, "η": {"r²SCAN": 0.53, "LAK": 0.49, "HSE06": 0.57}}, {"nucleus": "¹¹⁵In of atom 14", "is": "the nearest metal to an H on metal", "neighbours": "O at 2.13, 2.14, 2.14, 2.23 and 2.29 Å; H at 1.90 Å; nearest metal Zn at 2.99 Å", "from_the_defect_Å": 1.9, "in_the_perfect_film": "O at 2.11, 2.13, 2.13, 2.14, 2.28 and 2.30 Å; nearest metal Zn at 3.05 Å", "moved_from_there_Å": 0.15, "in_the_perfect_film_in_r²SCAN": {"C_Q_MHz": 212, "η": 0.45}, "C_Q_MHz": {"r²SCAN": 75, "LAK": 74, "HSE06": 77}, "η": {"r²SCAN": 0.89, "LAK": 0.9, "HSE06": 0.95}}], "other_atoms_within_4_Å": {"columns": "the atom (and its neighbours), its distance from the defect in Å, C_Q in MHz in the perfect film in r²SCAN, the same here in r²SCAN, LAK and HSE06, and η here in r²SCAN", "rows": ["In 3 (5 O and 1 H, was 5 O) 1.92 160 -152 -150 -162 0.45", "O 110 (In2Ga) 2.67 4.93 3.99 3.70 4.19 0.41", "O 111 (In2Ga) 2.93 5.24 4.92 4.46 5.18 0.90", "O 156 (InGa2) 2.99 4.86 5.22 4.82 5.45 0.41", "O 162 (In2Ga) 3.03 4.55 4.37 3.96 4.63 0.68", "O 72 (InGaZn) 3.08 5.57 5.69 5.17 5.91 0.24", "O 101 (InZn3) 3.09 2.94 2.87 2.73 2.96 0.39", "Ga 43 (4 O) 3.17 -8.9 -12.7 -12.8 -13.3 0.10", "Ga 40 (4 O) 3.19 13.3 16.2 16.3 16.9 0.70", "O 86 (InGaZn) 3.20 5.26 5.09 4.75 5.30 0.50", "O 126 (In2Zn2) 3.27 4.31 4.15 3.67 4.43 0.34", "Zn 70 (4 O) 3.30 19.0 19.2 19.4 19.5 0.69", "O 108 (In2GaZn) 3.48 -2.39 -2.22 -2.08 -2.34 0.46", "Ga 30 (5 O, was 4 O) 3.59 27.5 11.3 11.3 11.5 0.76", "Zn 48 (4 O) 3.72 34.1 -26.8 -26.9 -28.0 0.65", "O 144 (Ga3, was Ga3Zn) 3.75 -1.60 5.37 4.98 5.55 0.37", "In 15 (5 O) 3.97 178 -235 -234 -248 0.72"]}, "run_times": ["r²SCAN ground state, with core levels and field gradients, in VASP, 2 runs (168 to 169 atoms): 542 to 727 s each on 16 vCPUs (Intel Xeon).", "LAK ground state, with core levels and field gradients, in VASP (169 atoms): 1,618 s on 16 vCPUs (AMD EPYC).", "HSE06 ground state, with core levels and field gradients, in VASP (169 atoms): 4,192 s on 16 vCPUs (AMD EPYC)."]}